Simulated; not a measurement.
{"formula": "Ca3Ga2Si3O12", "space_group": "Ia-3d", "property": "surface energy and band edges", "of": {"face": "(1 0 0)", "terminations": ["half a plane of CaSi, with 2 O at 0.35 Å beneath it as cut", "half a plane of CaSi, with 2 O at 0.35 Å beneath it as cut"]}, "method": {"name": "r²SCAN on a slab, with HSE06 for the band edges that are marked so", "program": "dft", "known_error": "We haven't tested such a face's values against measurement."}, "notes": ["The surface stress is rough: in our test on one face of a metal, it went from 0.8 to 1.9 N/m with the mesh and the thickness.", "The cut leaves half of one plane on each side, and a face that ends in a whole plane can have very different values.", "The cut breaks 11.1 Ca–O (2.34 to 2.49 Å), 5.6 Ga–O (1.99 Å) and 2.8 Si–O (1.65 Å) bonds per nm², for the two new faces together.", "The slab's two sides end in the same planes, but their atoms may lie differently, so its energy and stress are their means, and any pair of numbers has one for each.", "The slab is bare and stoichiometric. A learned potential (PET-OMat) chose its cut and starting positions, from which r²SCAN relaxed it, with its middle held. A reconstruction may have been missed.", "The remaining notes are on the crystal's structure and ground state.", "The gap in r²SCAN is typically 20 to 30% too narrow, by our tests."], "caution": "Some of these results are doubtful; see the notes after them.", "structure": {"cell": {"a": 11.982}, "sites": [["Ca", "24c", 0.125, 0, 0.25], ["Ga", "16a", 0, 0, 0], ["Si", "24d", 0.375, 0, 0.25], ["O", "96h", 0.0388, 0.0477, 0.6542]], "relaxed_in": "r²SCAN", "starting_structure": "a calculated one from the Materials Project", "slab": {"atoms": 240, "thickness_A": 18.0, "surface_cell": {"a": 11.98, "b": 11.98, "gamma": 90.0}}}, "values": {"mean_surface_energy_J_per_m2": 1.69, "ionisation_energy_eV": null, "electron_affinity_eV": null, "mean_tensile_surface_stress_averaged_over_directions_N_per_m": 0.2, "outer_atoms_move_out_from_slab_middle_A": [{"Ca": -0.03, "Si": -0.26}, {"Ca": -0.05, "Si": 0.02}]}, "ground_state": {"method": "r²SCAN", "program": "dft", "energy_above_hull_meV_per_atom": 0, "magnetic_order": "none"}, "notes_on_the_results": {"notes": ["Once relaxed, the slab seems to have an electric field inside, which tilts its levels from one face to the other. So its levels are unreliable, and aren't given as values.", "Relaxing forms new Si–O bonds of 1.62 Å in place of severed ones.", "It moves O atoms by up to 2.3 Å, so the values are of a face that has rearranged, and may no longer end as it was cut.", "The slab has next to no gap, because its faces have states of their own or charge passes between them. Moments or a larger reconstruction could open a gap and lower the energy."]}, "run_times": {"this_property": ["The learned potential PET-OMat, first guess at the structure, which DFT may not use (80 atoms): 10 s on 4 vCPUs (AMD EPYC).", "The learned potential PET-OMat, screening and relaxations of candidate slabs, 4 runs: from 7 s (at most 128 atoms) to 10 min (at most 200 atoms, 2 faces) on 16 vCPUs, summing to 17 min.", "r²SCAN single point, 17 runs: from 16 s (80 atoms, 20 k-points) to 21 min (240 atoms, 36 k-points, cell with vacuum) on 16 vCPUs, summing to 72 min.", "r²SCAN single point (80 atoms, 12 k-points): 46 s on 4 vCPUs (Intel Xeon).", "r²SCAN single point (240 atoms, 36 k-points, cell with vacuum): 12 min on 32 vCPUs (AMD EPYC).", "r²SCAN relaxation in a fixed cell, 7 runs (cell with vacuum): from 59 s (160 atoms, 4 k-points, 6 steps) to 9.2 min (240 atoms, 16 k-points, 6 steps) on 16 vCPUs (AMD EPYC), summing to 25 min.", "r²SCAN single point with band energies, 3 runs (240 atoms, bands at 14 k-points, cell with vacuum): from 5.8 min (4 k-points) to 11 min (25 k-points) on 16 vCPUs (AMD EPYC), summing to 23 min.", "r²SCAN single point with band energies (80 atoms, 2×2×2 k-mesh, bands at 1 k-point): 39 s on 4 vCPUs (Intel Xeon).", "HSE06 single point, 4 runs: from 25 s (80 atoms, 2×2×2 k-mesh) to 11 min (160 atoms, 4 k-points, cell with vacuum) on 16 vCPUs (AMD EPYC), summing to 22 min.", "Together these used 49 vCPU-hours.", "These runs were for 4 cuts of its faces together."]}}